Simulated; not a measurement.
{"formula": "Si", "space_group": "Fd-3m", "property": "band gap", "method": {"name": "HSE06, without phonons or spin–orbit coupling, but for the values that name the coupling", "program": "dft", "known_error": "In our tests on 150 semiconductors to which it gave 1 to 4 eV, HSE06 missed the measured gap by 0.3 eV on average, and was up to about 1 eV too narrow in ionic ones."}, "notes": ["The remaining notes are on the crystal's structure and ground state.", "A crystal with this formula and space group has been made, but this one began from another, predicted structure, and needn't have the same arrangement of atoms."], "structure": {"origin_choice": 2, "cell": {"a": 14.684}, "sites": [["Si", "8a", 0.125, 0.125, 0.125], ["Si", "32e", 0.217, 0.217, 0.217], ["Si", "96g", 0.0675, 0.0675, 0.3705]], "relaxed_in": "r²SCAN", "starting_structure": "a calculated one from the Open Quantum Materials Database"}, "values": {"band_gap_eV": 1.98, "gap_type": "direct", "valence_top_at": "L", "conduction_bottom_at": "L", "least_direct_gap_eV": 1.98, "band_gap_with_spin_orbit_eV": 1.97}, "measured": ["Measured on Si (diamond structure, Fd-3m): band gap 1.1 eV (0 K).", "Measured on Si (phase not stated): band gap 1.17 eV (minimum gap).", "Measured on Si (diamond structure, Fd-3m): band gap 1.11 eV.", "Measured on Si (phase not stated): smallest direct gap 3.4 eV (4.2 K, at the Γ point).", "Measured on Si (diamond, Fd-3m): smallest direct gap 3.4 eV (approximate).", "Measured on Si (phase not stated): smallest direct gap 3.4 eV (4.2 K, at Γ point)."], "ground_state": {"method": "r²SCAN", "program": "dft", "energy_above_hull_meV_per_atom": 82, "band_gap_eV": 1.5, "magnetic_order": "none"}, "notes_on_the_results": {"notes": ["The gap with spin–orbit coupling is HSE06's, less the 0.01 eV that the coupling takes from the gap in r²SCAN on this structure.", "The remaining notes are on the crystal's structure and ground state.", "Another structure of this formula, a measured one (COD 4104917) in space group Fd-3m too but with its atoms arranged differently, lies 82 meV per atom below the crystal."]}, "run_times": {"this_property": ["HSE06 single point with band energies (34 atoms, 16 k-points, bands at 2 k-points): 35 s on 16 vCPUs (AMD EPYC).", "r²SCAN+SOC single point with band energies (34 atoms, 16 k-points, with a search for the band edges over many further k-points): 25 s on 16 vCPUs (AMD EPYC).", "Together these used 16 vCPU-minutes.", "Of these, the runs added for a study of the band edges with spin–orbit coupling (methods run: r²SCAN+SOC) used 6.7 vCPU-minutes.", "A calculation may also rest on runs that weren't added for it."]}}